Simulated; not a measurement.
{"fragment": "Al(iPr-amd)I2", "formula": "AlC8H17N2I2", "abbreviations": {"iPr-amd": "N,N'-diisopropylacetamidinate, C8H17N2"}, "face": "CoAl(110)", "about": "Part of a network of reactions for the thermal atomic layer deposition of CoAl on itself. The slab was cut from the crystal at rev-vdW-DF2's lattice (a = 2.839 Å), and is 6.2 Å thick, with its lowest 50% of atoms held and Al and Co outermost. It's the face that NiAl and RhAl have lowest in rev-vdW-DF2, and its surface energy is 5% above that of CoAl's own lowest, (210), at the middle of the film's range of chemical potentials. In rev-vdW-DF2's tests of this slab with Cl, CO and an adatom, a finer k-mesh than the energies' moved an energy of adsorption by up to 0.02 eV (0.8%), a wider cell (where the site was the same) by 0.006 eV (0.3%), and more held layers by 0.04 eV (1.9%), where the percentages are of those energies' mean size. The clean slab has no moment in rev-vdW-DF2, but r²SCAN+rVV10 has a magnetic state that is 41 meV an atom lower, which isn't used.", "method": "Plane-wave PAW DFT. rev-vdW-DF2 made the structures and vibrations, from starts that learned potentials proposed, and r²SCAN+rVV10, optB88-vdW and RPBE are single points on those structures. optB88-vdW is close kin to rev-vdW-DF2, so their agreement shows little, and RPBE has no dispersion, so it binds large fragments too weakly. A star marks what is adsorbed. Each fragment is alone in its cell on a clean face, where a film that grows is crowded and rough. Energies are electronic, with no zero-point energy unless they say so. The slab is Al56Co56, with its lowest 56 atoms held, in a cell of 1.60 nm² by 25 Å, with a dipole correction. Its k-mesh is 2×2 shifted for structures and 2×2 shifted for energies, which are extrapolated from a Gaussian smearing of 0.2 eV. Each energy had a search for lower electronic states. rev-vdW-DF2's also tested for a magnet, and the other methods have spin only where it found one. Free molecules and solids were relaxed in rev-vdW-DF2 too, in cells and meshes of their own, and each method has one cutoff for them and the slab. Atoms count as bonded within 1.22 times the sum of their covalent radii plus 0.1 Å, and hollows of different stacking aren't told apart. Wavenumbers are with the slab held still, so by the reduced mass the stretch of a bond to one of its atoms is too low, by up to about half where that atom is much the lighter.", "search": "The learned potential PET-MAD relaxed 112 starts, which were made by docking it at random sites. It then tried 96 changes to the lowest. Another learned potential relaxed 144 more starts. DFT relaxed 3 of the proposed structures.", "known_errors": ["Against 9 binding energies of H, O and small molecules on Ru, Rh and Ir, derived from measurements, the mean absolute error was 0.33 eV (29% of the mean size) in rev-vdW-DF2, 0.49 (43%) in r²SCAN+rVV10, 0.33 (29%) in optB88-vdW and 0.29 (25%) in RPBE. In rev-vdW-DF2, all of them were too strong. RPBE's error is mostly that of NH₃ and two alkanes, which it binds too weakly or not at all. In rev-vdW-DF2, 7 differences between them of over 0.2 eV (0.61 on average) were 25% off, and 100% had the right sign. So rev-vdW-DF2 missed our pass mark (0.2 eV and 25%, with differences under 50% off and 85% right in sign). Trends between faces are barely tested. No measured case had a halogen, a precursor or a large ligand, or was on Mo or a compound.", "In all 26 whole reactions that were checked against tabulated enthalpies (of metal halides, carbonyls and RuO₄), all four methods put the way from the gaseous precursor to the film too far uphill, by a mean 1.6 to 1.9 eV a molecule (47% to 57% of the mean size). Their spread doesn't show this error, and how it's shared among the steps is unknown.", "A random 75 early fragments were searched again, about three times as hard and from another seed. In rev-vdW-DF2 that found a state over 0.1 eV lower (3% of a mean formation energy) in 6 of them, by at most 0.8 eV. The larger ones among them had had about 50 to 65 starts on PET-MAD, where later ones have 112."], "first_starts_that_became_something_else_on_PET-MAD": {"Al(iPr-amd)I* + I*": 38, "Al(iPr-amd)* + 2 I*": 36, "Al(CH3CH(CH3)NCCH3)(CH3CH(CH3)N)I2*": 2, "Al(CH3CH(CH3)NCCH3)(CH3CH(CH3)N)I* + I*": 1}, "adsorption_energy_eV": {"reaction": "Al(iPr-amd)I2(g) → Al(iPr-amd)I2*", "rev-vdW-DF2": -3.61, "r²SCAN+rVV10": -3.95, "optB88-vdW": -3.5, "RPBE": -1.48, "range": "2.47 eV, 79% of their mean size (0.45 eV without RPBE)", "signs": "agree"}, "formation_energy_eV": {"reaction": "Al(solid) + 8 CH4(g) + 2 NH3(g) + 2 HI(g) → Al(iPr-amd)I2* + 11.5 H2(g)", "rev-vdW-DF2": -0.36, "r²SCAN+rVV10": 0.03, "optB88-vdW": -0.61, "RPBE": 3.71, "range": "4.32 eV, 367% of their mean size (0.64 eV without RPBE)", "signs": "differ, but only by RPBE's"}, "desorption": {"about": "Whole, by detailed balance with an ideal gas, assuming that every collision sticks with no barrier, on 15 sites a nm². It may react sooner. The adsorbate's atoms vibrate harmonically on a rigid slab, with imaginary modes and those under 50 cm⁻¹ raised to that, which understates the entropy of what is loosely bound.", "°C": [200, 300, 400], "rev-vdW-DF2_zero_point_change_on_adsorbing_eV": 0.0, "free_energy_of_adsorption_at_10_Pa_eV": {"rev-vdW-DF2": [-2.11, -1.8, -1.5], "r²SCAN+rVV10": [-2.44, -2.14, -1.84], "optB88-vdW": [-2.0, -1.7, -1.4], "RPBE": [0.02, 0.33, 0.63]}, "log10_rate_constant_per_s": {"rev-vdW-DF2": [-18.8, -12.3, -7.7], "r²SCAN+rVV10": [-22.4, -15.3, -10.3], "optB88-vdW": [-17.7, -11.4, -7.0], "RPBE": [3.8, 6.4, 8.2], "range": [26.2, 21.7, 18.5], "range_without_RPBE": [4.7, 3.9, 3.3]}}, "in_rev-vdW-DF2": {"bonded": "Al to 2 Al and 2 Co; I to 2 Al and 2 Co (×2)", "bonds_to_the_slab_Å": {"Al1–Co(s)": [2.42, 2.42], "Al1–Al(s)": [2.88, 2.9], "I29–Co(s)": [2.56, 2.71], "I29–Al(s)": [3.06, 3.09], "I30–Co(s)": [2.55, 2.71], "I30–Al(s)": [3.03, 3.11]}, "own_bonds_Å": {"Al1–C6": 2.36, "C2–C6": 1.5, "Al1–N7": 1.93, "C6–N7": 1.34, "N7–C8": 1.46, "C8–C10": 1.53, "C8–C14": 1.53, "Al1–N18": 1.94, "C6–N18": 1.34, "N18–C19": 1.46, "C19–C21": 1.53, "C19–C25": 1.53, "Al1–I29": 3.09, "Al1–I30": 3.1}, "bader_charge_e": 0.23, "bader_charges_e": {"Al1": 1.89, "C2": 0.02, "C6": 0.97, "N7": -1.37, "C8": 0.37, "C10": 0.02, "C14": 0.02, "N18": -1.36, "C19": 0.39, "C21": 0.02, "C25": 0.02, "I29": -0.38, "I30": -0.38}, "work_function_eV": {"clean": 5.01, "with_it": 3.79}, "d_band_centre_of_the_bonded_atoms_when_clean_eV": -0.72, "largest_move_of_a_slab_atom_Å": 0.2, "wavenumbers_cm-1": "33 36 39 40 48 51 64 75 82 86 92 95 115 120 129 140 163 178 214 215 235 238 246 270 285 292 380 407 415 432 463 498 533 567 667 791 821 864 897 901 911 921 922 1002 1010 1073 1106 1117 1119 1148 1157 1234 1294 1312 1335 1344 1347 1348 1356 1368 1368 1412 1422 1424 1430 1430 1441 1442 1443 1447 1450 1459 1497 2866 2916 2919 2927 2939 2942 2958 2986 2994 3003 3008 3009 3010 3011 3012 3012 3091", "structure_Å": "Al1 0.00 0.00 1.95; C2 0.20 -0.33 5.79; H3 0.80 -1.18 6.10; H4 0.63 0.58 6.22; H5 -0.81 -0.45 6.20; C6 0.14 -0.22 4.30; N7 0.73 -1.03 3.41; C8 1.58 -2.20 3.63; H9 1.84 -2.53 2.60; C10 2.91 -1.87 4.31; H11 2.78 -1.57 5.36; H12 3.57 -2.75 4.29; H13 3.42 -1.05 3.78; C14 0.84 -3.37 4.27; H15 0.56 -3.17 5.32; H16 1.48 -4.27 4.26; H17 -0.08 -3.61 3.71; N18 -0.54 0.75 3.65; C19 -1.32 1.81 4.29; H20 -1.21 1.71 5.39; C21 -2.80 1.68 3.94; H22 -2.95 1.78 2.85; H23 -3.21 0.71 4.25; H24 -3.38 2.48 4.43; C25 -0.78 3.19 3.89; H26 -1.36 3.98 4.38; H27 0.28 3.30 4.17; H28 -0.86 3.33 2.80; I29 2.52 1.77 2.15; I30 -2.50 -1.82 2.15; Al(s) 1.18 -1.68 -0.07; Al(s) -1.21 1.70 -0.06; Co(s) 1.15 0.84 0.00; Co(s) -1.18 -0.81 0.00; Al(s) 3.53 -0.07 -0.07; Al(s) 1.09 3.38 -0.07; Co(s) 3.42 2.44 -0.15; Al(s) -3.55 0.09 -0.07; Al(s) -1.11 -3.35 -0.07; Co(s) -3.45 -2.41 -0.15"}, "run_times": ["a search for a fragment's poses with the learned potential PET-MAD (142 atoms): 2,937 s on 16 vCPUs (Intel Xeon).", "relaxations with a learned potential, and not DFT (142 atoms): 40 s on one shared H100.", "rev-vdW-DF2 relaxation of a slab, 4 runs (112 to 142 atoms): 90 to 600 s each on 16 vCPUs (AMD EPYC).", "rev-vdW-DF2 single point on a slab, with a search for lower electronic states, 3 runs (112 to 142 atoms): 39 to 1,144 s each on 16 vCPUs (AMD EPYC).", "r²SCAN+rVV10 single point on a slab, with a search for lower electronic states, 2 runs (112 to 142 atoms): 158 to 229 s each on 16 vCPUs (AMD EPYC).", "optB88-vdW single point on a slab, with a search for lower electronic states, 2 runs (112 to 142 atoms): 54 to 59 s each on 16 vCPUs (AMD EPYC).", "RPBE single point on a slab, with a search for lower electronic states, 2 runs (112 to 142 atoms): 37 s each on 16 vCPUs (AMD EPYC).", "rev-vdW-DF2 force constants of an adsorbate by finite differences in the DFT code, 5 runs (142 atoms): 896 to 2,085 s each on 16 vCPUs (AMD EPYC, Intel Xeon)."]}